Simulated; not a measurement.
{"formula": "InCrTe4", "space_group": "C2/m", "property": "magnetic ground state among collinear orders", "method": {"name": "r²SCAN+rVV10", "program": "dft", "known_error": "On metals of V to Ni other than oxides and halides in our tests, it told rightly whether a magnet has a net moment or is an antiferromagnet in 82 of 96, made strong magnets' net moments 14% too large on average, and gave moments to 13 of 22 that have no magnetic order. Its competing phases and elements may have used any of our builds. Put on one zero, their energies agreed within 0.13 meV per atom in nine of ten, but about one magnetic run in fifty ended in another state."}, "notes": ["The moments are spins alone, and a site's is that within a sphere whose radius is about 0.4 of its atom's shortest bond.", "A label such as Te1 counts that element's sites, in the structure's order.", "The values with spin–orbit coupling rest on a further run, with no atom moved and the spins started along c. All the others leave it out.", "Plain r²SCAN's moments in the antiferromagnetic metals that we tested were about right where the measured ones are large, but 1 to 2 μB too high where those are about 2 μB or less. Plain r²SCAN also gives moments, small or large, to many metals that have no magnetic order."], "caution": "Some of these results are doubtful; see the notes after them.", "values": {"magnetic_order": "antiferromagnetic", "kind_of_order_is_decided_in_this_method": true, "net_moment_μB_per_formula_unit": 0.0, "site_moments_μB": {"In": [0.04, -0.04], "Cr": [3.18, -3.18], "Te1": [0.16, -0.16], "Te2": [0.07, -0.07]}, "with_spin_orbit": {"sizes_of_spin_moments_μB": {"Cr": 3.18, "Te": 0.11}}, "without_it_on_the_same_k_points": {"sizes_of_spin_moments_μB": {"Cr": 3.18, "Te": 0.12}}, "list_of_orders": [{"order": "the ground state's order (spins opposed in none of the Cr–Cr pairs at 4.05 Å, all at 7.02 Å, all at 7.14 Å and none at 7.30 Å)", "energy_meV_per_magnetic_atom": -27}, {"order": "spins opposed in none of the Cr–Cr pairs at 4.05 Å, none at 7.02 Å, all at 7.14 Å and all at 7.30 Å", "energy_meV_per_magnetic_atom": -25}, {"order": "spins opposed in none of the Cr–Cr pairs at 4.05 Å, half at 7.02 Å, all at 7.14 Å and half at 7.30 Å", "energy_meV_per_magnetic_atom": -22}, {"order": "spins opposed in none of the Cr–Cr pairs at 4.05 Å, all at 7.02 Å, none at 7.14 Å and all at 7.30 Å", "energy_meV_per_magnetic_atom": -13.6}, {"order": "parallel spins", "energy_meV_per_magnetic_atom": 0}, {"order": "spins opposed in all of the Cr–Cr pairs at 4.05 Å, half at 7.02 Å, half at 7.14 Å and all at 7.30 Å", "energy_meV_per_magnetic_atom": 35}]}, "structure": {"cell": {"a": 13.334, "b": 4.082, "c": 7.328, "beta": 122.26}, "sites": [["In", "2a", 0, 0, 0], ["Cr", "2d", 0, 0.5, 0.5], ["Te", "4i", 0.1299, 0, 0.7785], ["Te", "4i", 0.3576, 0, 0.6668]], "relaxed_in": "r²SCAN+rVV10", "starting_structure": "a calculated one from the Alexandria database"}, "ground_state": {"method": "r²SCAN+rVV10", "program": "dft", "energy_above_hull_meV_per_atom": 98}, "notes_on_the_results": {"notes": ["By their coarse meshes of k-points, the list's energies can be several meV off.", "Spins are parallel out to 4.08 Å, and opposed in all of the Cr–Cr pairs at 6.97 Å and in all at 7.08 Å. The spins form alternating (100) layers, 5.6 Å apart.", "This is the lowest state found from seven collinear starts. The list's distances and energies, per Cr, are from rougher runs with fewer k-points, on the structure relaxed from parallel spins. With the two compared states relaxed and with the full k-points, this state lies 41 meV per Cr below parallel spins. The list leaves out further states, from +48 up."]}}